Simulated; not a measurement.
{"formula": "LaCuSe2", "space_group": "P2/m", "property": "electric field gradients and quadrupole couplings", "method": {"name": "r²SCAN+rVV10", "program": "dft", "known_error": "In our tests on 74 crystals, 83 quadrupole couplings of various elements lay typically 10% from the measured ones, and within 25% four times in five, though small ones can be far off."}, "notes": ["The gradients are for atoms at rest. Vzz is the tensor's principal value of largest size. A coupling is the size of eQVzz/h, for the isotope's tabulated quadrupole moment Q (Stone, IAEA, INDC(NDS)-0833, 2021). A site's number counts its element's sites in the structure's order.", "The remaining notes are on the crystal's structure and ground state.", "r²SCAN+rVV10 puts Cu's and Ag's filled d levels too high, so such a compound's gap is typically 0.6 to 1.1 eV too narrow, and can close."], "caution": "Some of these results are doubtful; see the notes after them.", "values": {"sites": {"La1": {"Vzz_1e21_V_per_m2": 3.99, "asymmetry": 0.04, "isotope": "139La", "quadrupole_coupling_size_MHz": 19.9, "highest_NQR_line_MHz": 4.26}, "La2": {"Vzz_1e21_V_per_m2": -1.38, "asymmetry": 0.31, "isotope": "139La", "quadrupole_coupling_size_MHz": 6.86, "highest_NQR_line_MHz": 1.46}, "Cu": {"Vzz_1e21_V_per_m2": 1.02, "asymmetry": 0.53, "Vzz_axis": "at 44° to its shortest bond (to Se)", "isotope": "63Cu", "quadrupole_coupling_size_MHz": 5.45, "highest_NQR_line_MHz": 2.85}, "Se1": {"Vzz_1e21_V_per_m2": -11.7, "asymmetry": 0.86}, "Se2": {"Vzz_1e21_V_per_m2": 11.7, "asymmetry": 0.94}}}, "structure": {"cell": {"a": 6.525, "b": 4.221, "c": 7.366, "beta": 90.73}, "sites": [["La", "1a", 0, 0, 0], ["La", "1f", 0, 0.5, 0.5], ["Cu", "2m", 0.3601, 0, 0.3358], ["Se", "2m", 0.2651, 0, 0.6644], ["Se", "2n", 0.2658, 0.5, 0.1744]], "relaxed_in": "r²SCAN+rVV10", "starting_structure": "a calculated one from the Alexandria database"}, "ground_state": {"method": "r²SCAN+rVV10", "program": "dft", "energy_above_hull_meV_per_atom": 102, "magnetic_order": "none"}, "notes_on_the_results": {"notes": ["By Löwdin's projections, Cu's d orbitals hold 9.79 electrons, and dxy + dx²−y² − (dxz + dyz)/2 − dz² is +0.01, with z along the axis of Vzz. These counts move charge from anions to cations, so they compare only between sites with like neighbours, and to about 0.03 electron. A positive imbalance makes Vzz more positive, but uneven p orbitals, which aren't counted, often outweigh it.", "Where the asymmetry is near 1, Vzz's sign and axis say little.", "The remaining notes are on the crystal's structure and ground state.", "The crystal lies 102 meV per atom above another structure of this formula, a measured one (COD 1532579) in space group P2_1/c."]}, "run_times": {"this_property": ["r²SCAN+rVV10 single point with electric field gradients (8 atoms, 180 k-points): 19 s on 4 vCPUs (AMD EPYC).", "r²SCAN+rVV10 single point (8 atoms, 180 k-points): 35 s on 4 vCPUs (AMD EPYC).", "Together these used 3.6 vCPU-minutes."]}}